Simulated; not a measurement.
{"formula": "TiCoSb", "space_group": "F-43m", "property": "shifts of the vibrations at Γ with pressure", "method": {"name": "harmonic modes at Γ, from force constants by perturbation theory in r²SCAN, in cells with 2% less and more volume, with the shape and atoms relaxed", "program": "The DFT code, with our own scripts for the modes and their slopes", "known_error": "In our tests on 14 insulators without moments, half of 62 measured slopes, all under 10 cm⁻¹ per GPa, were met within 0.4, and nine in ten within 1.1."}, "notes": ["A Grüneisen parameter is −d ln ν/d ln V, and a slope is that times the frequency over the bulk modulus, both at zero pressure and 0 K.", "Polar modes are taken at their transverse frequencies.", "In our tests, two codes' Grüneisen parameters differed by up to 0.15 for lines above 170 cm⁻¹, and mostly by up to 0.4 for those from 90 to 150, and none under 90 was compared.", "The values leave out spin–orbit coupling.", "The remaining notes are on the crystal's structure and ground state.", "The gap in r²SCAN is typically 20 to 30% too narrow, by our tests."], "values": {"highest_mode_slope_cm-1_per_GPa": 3.3, "highest_mode_gruneisen_parameter": 1.95, "least_gruneisen_parameter_of_modes_from_50_cm-1": 1.71, "modes": [{"frequency_cm-1": 237, "symmetry": "T2", "allowed_in": "Raman and infrared", "gruneisen_parameter": 1.71, "slope_cm-1_per_GPa": 2.6, "kinetic_energy_and_motion": "Sb 45%, Ti 36%, Co 18%"}, {"frequency_cm-1": 261, "symmetry": "T2", "allowed_in": "Raman and infrared", "gruneisen_parameter": 1.95, "slope_cm-1_per_GPa": 3.3, "kinetic_energy_and_motion": "Co 56%, Ti 43%"}], "bulk_modulus_GPa": 154}, "structure": {"cell": {"a": 5.853}, "sites": [["Ti", "4a", 0, 0, 0], ["Co", "4c", 0.25, 0.25, 0.25], ["Sb", "4b", 0.5, 0.5, 0.5]], "relaxed_in": "r²SCAN", "starting_structure": "a calculated one from the Materials Project"}, "ground_state": {"method": "r²SCAN", "program": "dft", "energy_above_hull_meV_per_atom": 0, "magnetic_order": "none"}, "notes_on_the_results": {"notes": ["A separate calculation of its harmonic spectrum, by frozen waves, found no imaginary mode at its own wavevectors."]}, "run_times": {"this_property": ["r²SCAN relaxation in a fixed cell, 3 runs (3 atoms, 9×9×9 k-mesh, 1 step): 7 s each on 4 vCPUs (AMD EPYC), summing to 21 s.", "r²SCAN DFPT Γ-point phonons with their ground state, 3 runs (3 atoms, 7×7×7 k-mesh): 12 s each on 4 vCPUs (AMD EPYC), summing to 36 s.", "Together these used 3.8 vCPU-minutes."]}}